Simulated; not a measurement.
{"property": "capture of carriers at a defect's level", "host": "silicon", "formula": "Si", "space_group": "Fd-3m", "defect": "an interstitial N", "symbol": "N_i", "level": "(0/-1)", "method": "Every value is calculated by DFT, and not measured, in our plane-wave PAW DFT code. Each is under its method's name: the screened hybrid HSE06; DD-r²SCAN, which is r²SCAN with a share of 1/ε∞ = 0.089 of unscreened exact exchange; the middle-range hybrid HISS; or plain r²SCAN, whose gap is too narrow. The cell has 216 sites, on r²SCAN's lattice, with a shifted 2×2×2 k-mesh and smooth cutoffs centred on 480 eV (HSE06 and HISS) and 510 eV (DD-r²SCAN and r²SCAN). Each charge's start came from a search of many sites, shapes and spins in r²SCAN and HSE06, on an earlier build. HSE06 relaxed those starts. To find two states that a downhill path joins, one charge's structure is then given the other charge and relaxed. Each method relaxed both states at those spins, and followed each along the line through the minima, with closed shells kept unpolarised. Lower electronic states were searched for at both minima's structures, and not at the other points. The points take a looser SCF tolerance than the default, which moved a test's energy by under 0.2 meV. Where the carrier leaves its orbital on the defect, the difference of the two curves is extended as a straight line. Levels have Kumagai and Oba's correction (Phys. Rev. B 89, 195205), and count from that method's own band edges. Cross-sections follow Alkauskas, Yan and Van de Walle (Phys. Rev. B 90, 075202), on each method's anharmonic curves. All take HSE06's electron–phonon coupling with the bands within 26 meV of the edge, uncorrected for the cell's charge, and a point charge's Sommerfeld factor at HSE06's harmonic mean mass. That analysis is by our own code. There is no spin–orbit coupling, dispersion term, vibrational entropy or narrowing of the gap by vibrations.", "lab_check": {"result": "This kind missed most of the marks that were set before it was compared with measurements. Only its levels passed. The figures are HSE06's, mostly for Si, Ge and GaN, and no gate oxide or silicon nitride was checked.", "levels": "Passed in HSE06 and DD-r²SCAN, and missed in the other two. 55 of 57 were found, and missed by 0.13 eV on average (10% of the gap), and by up to 0.67. DD-r²SCAN's missed by 0.13, HISS's by 0.18 and r²SCAN's by 0.28. Differences within a host missed by 0.14 eV, which is 90% of their mean size, though those over 0.2 eV had the right sign in 93% of pairs. The only three in oxides (Ga₂O₃ and ZnO) were all about 0.4 eV too shallow (34 to 71% of their depth). HSE06's gaps of GaN and AlN are 8% too narrow, and the other hybrids' 5 to 16% too wide. Oxides' gaps may be further off.", "relaxation_energies": "Missed. 20 were too large by 0.17 eV on average (53% of the measured mean), as an offset and not a factor, and the other hybrids' were larger still. In GaN about 0.07 eV of that comes from how the measured ones are defined. Changes within a host were good to 28%, and those over 0.1 eV had the right sign in 96% of pairs. Ten phonon energies were 37% too low, largely as they leave out the ions beyond the cell.", "light": "Missed. All 16 energies were too low, by 0.45 eV on average (17%; DD-r²SCAN's missed by 12% and HISS's by 11%) and by up to 1.3 in ZnO, though changes over 0.2 eV within a host all had the right sign. Ten widths in GaN were within 11% on average, but their order was unreliable.", "cross_sections": "Missed badly. 30 of 44 got a value. The 16 that release under three times their relaxation energy were off by a median factor of 10, and by up to 10⁵. The other 14 were off by a median factor of about 6,000, and by up to 10¹⁰ or more, nearly all too low, as were all 7 at attractive centres.", "barriers": "Missed. The cross-sections' own had a value for only 11, which missed by 0.02 eV on average, or as much as their size. Of the 16 classical barriers on the curves, 8 were under 0.1 eV, and the rest were 0.12 to 2.3 eV. So a high barrier or a small cross-section here doesn't show that the real capture is slow."}, "known_error": "A random sample, of 69 levels of 25 defects, was repeated in HSE06 in a cell about twice as large, at one k-point. In gaps over 2 eV the levels moved by 0.3% of the gap on average, the relaxation energies by 1.5% of their mean and the barriers by 5% of theirs. In narrower gaps those were 1.3%, 7% and 27%, the last mostly in a few cases. Cross-sections typically moved under twofold, but at worst by over 10⁵ (in Ge). By the later, fuller set of those repeats, about one in nine distances between the minima, and one in seven Huang–Rhys factors, moved by 10% or more. Searching 26 crossings in all coordinates changed their barriers by about 20% of their mean, and lowered 5 by over 0.1 eV. In a small cell, VASP's HSE06 repeated 172 sums of the two relaxation energies to 0.3% of their mean in the wider gaps, and to 0.5% in the narrower. In one more it ended in another electronic state, and was 55% higher. A barrier that rests on an extended curve is rough. Searching 61 defects again, with three times the random moves, found a lower state at 7 of their 183 stable charges (4%).", "definitions": "Q is the mass-weighted distance along the straight line from the higher charge's minimum (x = 0) to the lower's (x = 1). A charge's relaxation energy is its energy at the other's structure above its own minimum. Its phonon energy is from the cell's curvature along Q about that minimum, and its Huang–Rhys factor counts the phonons in its relaxation. A barrier on the curves is the least classical energy at which the two states meet, with the carrier at its band's edge. Tunnelling or a crossing off the line can make a real activation energy far lower, and a repulsive centre's field adds to it. Marcus's is (released − λ)²/4λ, for the mean relaxation energy λ, where the two are within twofold. A capture is inverted if it releases more than the final charge's relaxation energy. Light's energies are vertical ones, between the level and that band's edge. They're given where they lie in the gap and both charges keep the carrier on the defect, and don't show that it glows. A width is at half height, for a Gaussian. It takes one vibration along the line for all those in the cell, and so is narrower than they would give wherever soft and stiff ones both take part. A cross-section is for direct capture by many phonons alone, into one final structure, and is the coefficient over √(3kT/m), with the density-of-states mass. It leaves out capture through excited or hydrogen-like states, other vibrations, Auger capture and light, so a real one can be far larger. The carrier is taken to be in its band, though many oxides trap holes by themselves. A host's atom between the sites, with an empty site beside it, has sometimes just swung aside by about 1 Å, with its bonds whole. A small v is a vacancy.", "notes_with_values_in_HSE06_unless_they_name_another_method": ["Some of these results are doubtful; see the notes after them."], "band_gap_eV": {"HSE06": 1.14, "DD-r²SCAN": 1.15, "HISS": 1.42, "r²SCAN": 0.77}, "level_above_valence_band_eV": {"HSE06": 0.36, "DD-r²SCAN": 0.35, "HISS": 0.55, "r²SCAN": 0.15}, "distance_between_the_minima_u½Å": {"HSE06": 1.85, "DD-r²SCAN": 1.8, "HISS": 1.73, "r²SCAN": 1.77}, "longest_move_of_an_atom_Å": {"HSE06": 0.33, "DD-r²SCAN": 0.33, "HISS": 0.31, "r²SCAN": 0.33}, "states": [{"charge": 0, "net_spin_μB": 1, "structure_in_HSE06": "One N lies between the sites, with 2 Si at 1.65 to 1.67 Å. Of the host's other atoms, these have drawn apart: Si–Si from 2.36 to 3.19 Å.", "relaxation_energy_eV": {"HSE06": 0.14, "DD-r²SCAN": 0.13, "HISS": 0.17, "r²SCAN": 0.09}, "phonon_energy_meV": {"HSE06": 23, "DD-r²SCAN": 23, "HISS": 26, "r²SCAN": 21}, "Huang_Rhys_factor": {"HSE06": 6.0, "DD-r²SCAN": 5.5, "HISS": 6.4, "r²SCAN": 4.4}}, {"charge": -1, "net_spin_μB": 0, "structure_in_HSE06": "One N lies between the sites, with 2 Si at 1.64 Å. Of the host's other atoms, these have drawn apart: Si–Si from 2.36 to 3.07 Å.", "relaxation_energy_eV": {"HSE06": 0.14, "DD-r²SCAN": 0.13, "HISS": 0.17, "r²SCAN": 0.11}, "phonon_energy_meV": {"HSE06": 19, "DD-r²SCAN": 19, "HISS": 21, "r²SCAN": 18}, "Huang_Rhys_factor": {"HSE06": 7.5, "DD-r²SCAN": 7.0, "HISS": 8.0, "r²SCAN": 6.0}}], "electron_capture": {"reaction": "N_i(0) + e⁻ → N_i(-1)", "centre": "neutral", "energy_released_eV": {"HSE06": 0.78, "DD-r²SCAN": 0.79, "HISS": 0.87, "r²SCAN": 0.62}, "barrier_rests_on_an_extended_curve_in": "HSE06, DD-r²SCAN and HISS", "barrier_on_the_curves_eV": {"HSE06": "1.3 to over 2.5, by where the extension begins", "DD-r²SCAN": "1.5 to over 2.5, by where the extension begins", "HISS": "1.1 to 2.1, by where the extension begins", "r²SCAN": "not found, as the level stops moving"}, "Marcus's_barrier_eV": {"HSE06": 0.74, "DD-r²SCAN": 0.86, "HISS": 0.75, "r²SCAN": 0.67}, "emitted_light_eV": {"HSE06": 0.64, "DD-r²SCAN": 0.66, "HISS": 0.71, "r²SCAN": 0.51}, "its_width_at_0_K_eV": {"HSE06": 0.11, "DD-r²SCAN": 0.11, "HISS": 0.13, "r²SCAN": 0.09}, "absorbed_light_that_frees_the_carrier_eV": {"HSE06": 0.92, "DD-r²SCAN": 0.92, "HISS": 1.04, "r²SCAN": 0.71}, "no_cross_section": "The curves give none."}, "hole_capture": {"reaction": "N_i(-1) + h⁺ → N_i(0)", "centre": "attractive", "energy_released_eV": {"HSE06": 0.36, "DD-r²SCAN": 0.35, "HISS": 0.55, "r²SCAN": 0.15}, "barrier_rests_on_an_extended_curve_in": "HISS and r²SCAN", "barrier_on_the_curves_eV": {"HSE06": "not found, as the level stops moving", "DD-r²SCAN": "not found, as the level stops moving", "HISS": "0.4 to 2.3, by where the extension begins", "r²SCAN": 0.03}, "Marcus's_barrier_eV": {"HSE06": 0.09, "DD-r²SCAN": 0.1, "HISS": 0.22, "r²SCAN": 0.01}, "emitted_light_eV": {"HSE06": 0.22, "DD-r²SCAN": 0.23, "HISS": 0.38, "r²SCAN": 0.06}, "its_width_at_0_K_eV": {"HSE06": 0.09, "DD-r²SCAN": 0.08, "HISS": 0.11}, "absorbed_light_that_frees_the_carrier_eV": {"HSE06": 0.5, "DD-r²SCAN": 0.48, "HISS": 0.72, "r²SCAN": 0.26}, "doubts_on_the_cross_section": "An attractive centre often captures much faster through its hydrogen-like states.", "direct_multiphonon_cross_section_at_300_K_cm²": {"r²SCAN": 4.9e-14}, "in_HSE06": {"coupling_eV_per_u½Å": 0.012, "coupling_taken_at": "N_i(0)", "Sommerfeld_factor_at_300_K": 6.9}}, "agreement_between_methods": {"the_level_lies": {"in the gap's lower half": "HSE06, DD-r²SCAN, HISS and r²SCAN"}, "the_electron's_capture_is": {"inverted": "HSE06, DD-r²SCAN, HISS and r²SCAN"}, "the_hole's_capture_is": {"inverted": "HSE06, DD-r²SCAN, HISS and r²SCAN"}, "range_of_λ_among_the_hybrids_as_percent_of_its_mean": 26}, "atoms_in_HSE06": {"orbital_that_takes_the_carrier": "By Löwdin's projections at x = 0.5 and one k-point, which can make like atoms differ, it has 44% on N1 (mostly p), 8% on Si5 (mostly p), 7% on Si6 (mostly p) and 5% on Si4 (mostly p), and 6% on the half of the atoms that is furthest from the defect.", "bonds_and_near_distances_that_change_most_Å_from_0_to_-1": ["Si4–Si1 2.351 → 2.307", "Si2–N1 1.668 → 1.641", "Si5–Si1 2.352 → 2.329", "Si4–Si9 2.325 → 2.305", "Si6–Si2 2.349 → 2.329", "Si10–Si6 2.341 → 2.322"], "columns": "atom | place at x = 0, in Å from the defect's middle | move to x = 1, in Å | moments at x = 0 and 1, in μB", "nearest_atoms": ["N1 | 0.00 0.00 0.00 | -0.28 -0.17 -0.04 | 0.45 0.00", "Si1 | 1.11 -1.11 -0.50 | -0.10 0.06 -0.02 | 0.07 0.00", "Si2 | -0.76 0.76 1.27 | -0.01 -0.06 -0.01 | 0.05 0.00", "Si3 | -2.03 2.03 -0.19 | 0.02 -0.01 0.02 | 0.00 0.00", "Si4 | -0.47 -2.33 -1.73 | 0.05 -0.04 -0.03 | 0.07 0.00", "Si5 | 2.33 0.48 -1.73 | 0.00 -0.02 0.03 | 0.07 0.00", "Si6 | -1.93 -0.84 2.54 | -0.02 0.03 0.04 | 0.04 0.00", "Si7 | 0.84 1.93 2.54 | -0.01 -0.03 -0.03 | 0.04 0.00", "Si8 | 2.31 -2.30 1.11 | -0.05 0.06 -0.04 | 0.00 0.00", "Si9 | 0.89 -3.67 -3.06 | -0.01 -0.04 -0.04 | 0.02 0.00", "Si10 | -3.28 0.54 3.87 | -0.03 0.00 0.04 | 0.01 0.00"]}, "curves_in_HSE06": {"columns": "x | Q in u½Å | the cell's energy in eV above its own minimum, of N_i(0) | of N_i(-1). Brackets mark a point that the curve leaves out, as one charge's electrons are changing their state there or before it, and a dash one that wasn't obtained.", "points": ["-3.06 | -5.67 | 2.608 | –", "-2.17 | -4.02 | 1.358 | –", "-1.46 | -2.70 | 0.614 | (1.015)", "-0.86 | -1.60 | 0.200 | (0.536)", "0.00 | 0.00 | 0.000 | 0.141", "0.25 | 0.46 | 0.012 | 0.078", "0.50 | 0.93 | 0.044 | 0.035", "0.75 | 1.39 | 0.088 | 0.009", "1.00 | 1.85 | 0.138 | 0.000", "1.90 | 3.51 | 0.393 | 0.141", "2.77 | 5.13 | (0.967) | 0.689", "3.39 | 6.28 | – | 1.424", "4.08 | 7.56 | – | 2.581"]}, "host_crystal": {"primitive_cell_Å": ["0.0000 2.7221 -2.7221", "-2.7221 -2.7221 0.0000", "0.0000 2.7221 2.7221"], "supercell_matrix": [[-3, -6, -3], [-3, 0, 3], [-3, 0, -3]], "nearest_image_Å": 16.3, "means_over_directions_in_HSE06": {"optical_permittivity": 11.22, "static_permittivity": 11.2}, "masses_of_one_band_and_valley_in_HSE06": {"electron": {"density_of_states": 0.32, "harmonic_mean": 0.26}, "hole": {"density_of_states": 0.57, "harmonic_mean": 0.22}}}, "notes_on_the_results": {"notes_with_values_in_HSE06_unless_they_name_another_method": ["This N_i(0) lies 0.50 eV above the lowest that was found at that charge, and so is metastable. The level between the two charges' lowest states is at 0.86 eV from the valence band's edge.", "In HSE06 and DD-r²SCAN the level stops moving along the line before it reaches the valence band. An excited state, which an extended curve may follow, or other motions could still take it there, so this doesn't show that holes are captured slowly.", "In HSE06, DD-r²SCAN and HISS the range of the electron's barrier includes an extension from a point at which two orbitals seem to mix, which tends to be too high.", "In r²SCAN the level stops moving along the line before it reaches the conduction band. An excited state, which an extended curve may follow, or other motions could still take it there, so this doesn't show that electrons are captured slowly."]}, "run_times": ["HSE06 relaxation and search for lower electronic states in our DFT code, 4 runs (217 atoms): 48 to 78 s each on one H200.", "HSE06 in our DFT code: both charges' relaxations, the points of both curves, and the searches for lower electronic states (217 atoms): 505 s on one H200.", "HSE06 relaxation of the perfect supercell, and band edges in the primitive cell, in our DFT code (216 atoms): 28 s on one H200.", "HSE06 electron–phonon couplings with the band edges in our DFT code (217 atoms): 554 s on one H200.", "DD-r²SCAN in our DFT code: both charges' relaxations, the points of both curves, and the searches for lower electronic states (217 atoms): 640 s on one H200.", "DD-r²SCAN relaxation of the perfect supercell, and band edges in the primitive cell, in our DFT code (216 atoms): 21 s on one H200.", "HISS in our DFT code: both charges' relaxations, the points of both curves, and the searches for lower electronic states (217 atoms): 612 s on one H200.", "HISS relaxation of the perfect supercell, and band edges in the primitive cell, in our DFT code (216 atoms): 29 s on one H200.", "r²SCAN in our DFT code: both charges' relaxations, the points of both curves, and the searches for lower electronic states (217 atoms): 3,770 s on 32 vCPUs (AMD EPYC).", "r²SCAN relaxation of the perfect supercell, and band edges in the primitive cell, in our DFT code (216 atoms): 48 s on 32 vCPUs (AMD EPYC)."]}